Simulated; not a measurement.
{"formula": "TlUTe2Cl", "space_group": "P2_1/m", "property": "Bader charges", "method": {"name": "r²SCAN+rVV10, with Bader's analysis of the density", "program": "our DFT code", "known_error": "In our tests on over 100 crystals, our DFT code's and VASP's mean charges of an element differed by 0.01 e in the median, and by about 0.3 e at most, in perchlorates, where our DFT code's match a calculation with all the electrons."}, "notes": ["Sites are numbered by element in the order of the structure's list, and are given only where an element's atoms differ by 0.05 e or more.", "A Bader charge is not an oxidation state: in a salt it's usually smaller, and in an alloy it also counts how the atoms share the space.", "Our own script averages the atoms' charges, and gives any maximum of the density on a bond between two like atoms of a non-metal or metalloid to those atoms.", "The values leave out spin–orbit coupling.", "The remaining notes are on the crystal's structure and ground state.", "A partly filled 5f shell has several states in r²SCAN, and a calculation can end in one that is up to 0.1 eV per atom above the lowest, with another gap and another ranking of the magnetic orders.", "The ground state's moments on uranium are the spins alone, without the orbital moments that spin–orbit coupling brings. The real moments on uranium, and their order, may be quite different, or they may vanish.", "r²SCAN puts the filled 5f levels of uranium too high and the empty ones too low, so the real gap may be much wider than r²SCAN's. The ground state leaves out spin–orbit coupling, which may narrow or close its gap.", "r²SCAN+rVV10 can choose the wrong magnetic order, or give one to a crystal that really has none."], "caution": "The crystal's structure or ground state is in some doubt; see the notes after the results.", "structure": {"cell": {"a": 9.025, "b": 4.451, "c": 9.327, "beta": 107.03}, "sites": [["Tl", "2e", 0.2564, 0.25, 0.1915], ["U", "2e", 0.1714, 0.25, 0.6875], ["Te", "2e", 0.8126, 0.25, 0.5419], ["Te", "2e", 0.87, 0.25, 0.1081], ["Cl", "2e", 0.4649, 0.25, 0.8052]], "relaxed_in": "r²SCAN+rVV10", "starting_structure": "a calculated one from the Alexandria database"}, "values": {"mean_charges_e": {"Tl": 0.58, "U": 1.89, "Te": -0.91, "Cl": -0.65}, "charges_of_unlike_sites_e": {"Te1": -0.95, "Te2": -0.87}, "mean_basin_volumes_Å3": {"Tl": 32.7, "U": 22.3, "Te": 43.5, "Cl": 34.5}}, "ground_state": {"method": "r²SCAN+rVV10", "program": "our DFT code", "energy_above_hull_meV_per_atom": 82, "magnetic_order": "antiferromagnetic"}, "notes_on_the_results": {"notes": ["The remaining notes are on the crystal's structure and ground state.", "The crystal's relaxation moved far from the starting structure."]}, "run_times": {"this_property": ["Our DFT code, r²SCAN+rVV10 single point with Bader charges (10 atoms, 120 k-points, spin-polarised): 9.8 min on 16 vCPUs (Intel Xeon)."]}}